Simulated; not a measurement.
{"formula": "BP", "space_group": "F-43m", "property": "a dopant's or impurity's charge states, levels and formation energy", "of": {"defect": "Re on B's site"}, "series": ["Guests on B's site in BP (F-43m)", "Re on B's site in different crystals"], "results": {"r²SCAN": {"method": {"name": "r²SCAN supercell at one k-point, searched from several starting structures in PBEsol, corrected for its size, and set against HSE06's band edges, with the energies of the states that are stable or nearly so from a larger supercell of 128 atoms", "program": "VASP 6.6.1 for the supercells and the alignment of the band edges, and our DFT code for the host's permittivities, gap in HSE06 and competing phases, with our own scripts for the search, the relaxations and the size correction", "known_error": "As it's run here, against 33 measured levels of 4d and 5d metals on a site (21 in Si or Ge), this method was 0.18 eV off on average, or 14% of the gap (35% at worst), and mostly too high, where guessing mid-gap is 26% off. Any that it didn't find in the gap (5) count as at its edge. That passed our mark. The tests of the method as it's run here weren't blind: the calculation, and our rules for which values count, were refined after results on those cases had been seen, though nothing was fitted to them. Formation energies were checked only for 8 interstitial 3d metals in Si, and were 0.43 eV (16%) from measured ones on average, and mostly too low.", "formation_energies": "They are VASP's, all lowered by 0.09 eV, which is our DFT code's difference from it on single points at a charge of 0, each with its own elements. That is because VASP's PAW files here are lighter."}, "values": {"host_band_gap_in_HSE06_eV": 1.96, "stable_charges": [1, 0], "transition_levels": [{"charges": "+1/0", "above_valence_band_eV": 0.14, "below_conduction_band_eV": 1.82}], "formation_energy_with_fermi_level_at_valence_band_top_eV": {"+2": 4.39, "+1": 3.9, "0": 4.04, "-1": 6.17, "-2": 8.56}, "formation_energy_with_fermi_level_in_mid_gap_eV": 4.04, "growth_for_these_energies": {"favours_the_defect": "most", "chemical_potentials_from_elements_at_0_K_eV": {"Re": -0.38, "B": -0.49}, "in_equilibrium_with": ["solid Re₃P₄ from the Materials Project", "solid ReB₂ from the Materials Project"]}, "unpaired_electrons": {"+1": 1, "0": 0}}, "bader_charges": {"method": "Bader's partition of r²SCAN's density in our DFT code, on VASP's structures and spins, in units of e. They are usually much smaller than formal charges.", "by_the_cell's_charge": {"+1": {"guest": 0.4, "atom_that_it_replaces": 0.67, "nearest_neighbours": [{"element": "P", "count": 4, "mean_charge": -0.64, "in_the_perfect_crystal": -0.67}]}, "0": {"guest": 0.26, "atom_that_it_replaces": 0.67, "nearest_neighbours": [{"element": "P", "count": 4, "mean_charge": -0.57, "in_the_perfect_crystal": -0.67}]}}}, "second_code": {"method": "Our DFT code repeated the stable states in r²SCAN as single points on VASP's structures and spins, with its own PAW files and its own energies of the elements. It then searched each for a lower electronic state, with the spin free and the atoms held. The structures, the band edges, any change in a larger supercell and any hydrogen-like estimate are taken from the first calculation, so those aren't checked.", "levels_above_valence_band": {"(+1/0)": {"VASP_eV": 0.14, "dft_eV": 0.12, "difference_as_percent_of_the_gap": -1.0}}, "formation_energy_from_the_elements_in_mid_gap": {"VASP_eV": 4.25, "dft_eV": 4.16, "difference_as_percent": -2.2}, "search_by_charge": {"+1": "It found no state more than 0.05 eV lower.", "0": "It found no state more than 0.05 eV lower."}}, "g0w0": {"method": "Our DFT code ran G₀W₀ from r²SCAN, without spin–orbit coupling, on the host's own cell, with a k-mesh of 5×5×5, and on the defect's closed shells, with the supercell's 54 sites and one k-point. A closed shell's quasiparticle gives the level with the atoms held, and our own code corrects that for the cell's size, taking its charge as a point. VASP's energy of the relaxation that follows is added where an electron leaves, and subtracted where one arrives. A level that takes several electrons at once is the mean of its steps. These levels weren't converged in the cell's size or checked against measurements, and a d or f level can depend strongly on the functional from which G₀W₀ starts.", "host's_gap_eV": 2.15, "levels": {"(+1/0)": {"r²SCAN's_level_as_percent_of_HSE06's_gap": 7, "G₀W₀'s_level_above_its_valence_band_eV": 0.22, "as_percent_of_its_gap": 10, "steps": [{"from_charge": 0, "to_charge": 1, "G₀W₀'s_level_with_the_atoms_held_eV": 0.26, "r²SCAN's_relaxation_energy_eV": 0.13, "change_in_a_larger_supercell_eV": -0.17}]}}}}, "HSE06": {"method": {"name": "HSE06 supercell at one k-point, with the atoms relaxed from where r²SCAN left them after a search in PBEsol, and corrected for its size, with r²SCAN's changes of energy in a larger supercell of 128 atoms", "program": "Our DFT code, after the semilocal runs in VASP 6.6.1, with our own scripts for the search, the relaxations and the size correction", "known_error": "As it's run here, against 33 measured levels of 4d and 5d metals on a site (21 in Si or Ge), this method was 0.12 eV off on average, or 10% of the gap (32% at worst), and mostly too high, where guessing mid-gap is 26% off. Any that it didn't find in the gap (6) count as at its edge. That passed our mark. The tests of the method as it's run here weren't blind: the calculation, and our rules for which values count, were refined after results on those cases had been seen, though nothing was fitted to them."}, "values": {"host_band_gap_eV": 1.96, "stable_charges": [1, 0], "transition_levels": [{"charges": "+1/0", "above_valence_band_eV": 0.03, "below_conduction_band_eV": 1.93}]}}, "DD-RSH-CAM": {"method": {"name": "DD-RSH-CAM supercell at one k-point, with the atoms relaxed from where r²SCAN left them after a search in PBEsol, and corrected for its size, with r²SCAN's changes of energy in a larger supercell of 128 atoms", "program": "Our DFT code, after the semilocal runs in VASP 6.6.1, with our own scripts for the search, the relaxations and the size correction", "known_error": "As it's run here, against 31 measured levels of 4d and 5d metals on a site (21 in Si or Ge), this method was 0.17 eV off on average, or 13% of the gap (32% at worst), and mostly too high, where guessing mid-gap is 25% off. Any that it didn't find in the gap (6) count as at its edge. That passed our mark. It gave no value for 2 more. The tests of the method as it's run here weren't blind: the calculation, and our rules for which values count, were refined after results on those cases had been seen, though nothing was fitted to them."}, "values": {"host_band_gap_eV": 1.95, "stable_charges": [1, 0], "transition_levels": [{"charges": "+1/0", "above_valence_band_eV": 0.04, "below_conduction_band_eV": 1.91}]}}}, "agreement": "The functionals r²SCAN, HSE06 and DD-RSH-CAM agree that this defect can turn positive (a donor level), and that it is stable at a charge of +1 and 0. A level counts here however deep it is, and needn't dope the crystal. The one level that can be compared is (+1/0): r²SCAN, HSE06 and DD-RSH-CAM put it 7%, 2% and 2% of the way up their gaps, and differ by 5% of the gap. These results aren't independent: the hybrids start from r²SCAN's structures and spins, or from each other's, and try no other charge, and r²SCAN takes HSE06's band edges.", "formation_energy_from_the_elements_in_mid_gap": {"about": "The guest comes from its element at 0 K, and any atom that it replaces returns to its own, so no compound limits their chemical potentials. The Fermi level is in the middle of HSE06's gap, and each method has its own lowest charge there. The elements have r²SCAN's structures and magnetic orders in each method, but for weak moments and moves worth under 0.05 eV, and any change that r²SCAN found in a larger supercell is added in each. Unless it's noted otherwise, the r²SCAN and rev-vdW-DF2 values are VASP's, shifted by our DFT code's difference from it on single points in r²SCAN. The HSE06 value comes from the same code and supercells as its levels, with no dispersion forces. The rev-vdW-DF2 value comes from single points in VASP on r²SCAN's structures and spins, at each charge within 0.5 eV of the lowest in r²SCAN. HSE06's and rev-vdW-DF2's formation energies haven't been checked against measurements. HSE06's value rests on elemental Re, and a hybrid is poorly suited to a metal with partly filled d bands.", "r²SCAN": {"program": "VASP, shifted towards our DFT code", "charge": 0, "energy_eV": 4.16}, "HSE06": {"program": "our DFT code", "charge": 0, "energy_eV": 4.17, "by_charge_with_fermi_level_at_valence_band_top_eV": {"+1": 4.14, "0": 4.17}}, "rev-vdW-DF2": {"program": "VASP, shifted towards our DFT code", "charge": 0, "energy_eV": 4.35}, "agreement": {"on_the_sign": "they agree", "spread_eV": 0.19, "spread_as_percent_of_the_mean_size": 4}}, "explaining_quantities": {"about": "These are for the first supercell, and the charges that came out stable, except those whose energy is only an estimate. Each functional relaxes from the last one's structure, and stops once it's predicted to gain under 8 meV more (16 in r²SCAN, after its first step), so distances may be a few hundredths of an Å off its own minimum, or still the last one's. One k-point can split bonds that should be equal, by as much as 6% for a soft centre in a narrow gap, and so a splitting of that size doesn't show a real distortion. A guest's move off its site may be false too. Orbitals are Kohn–Sham ones at the supercell's one k-point, which misses the band edges, and count from that functional's own valence-band top with no correction for the cell's charge, so they aren't transition levels. The nearest atoms needn't all be bonded.", "host_band_edges_on_r²SCAN's_structure_with_the_mean_potentials_aligned": {"r²SCAN": {"valence_band_top_eV": 0.0, "conduction_band_bottom_eV": 1.44}, "HSE06": {"valence_band_top_eV": -0.38, "conduction_band_bottom_eV": 1.58}}, "host_static_permittivity_in_r²SCAN_principal_values": [8.8, 8.8, 8.8], "r²SCAN": {"moments_and_shares": "within VASP's atomic spheres", "nearest_atoms_of_the_replaced_atom_Å": {"P": [1.96, 1.96, 1.97, 1.97]}, "by_charge": {"+1": {"no_atom_moved_in_this_functional": true, "nearest_atoms_Å": {"P": [2.2, 2.2, 2.23, 2.23]}, "guest_off_its_site_Å": 0.11, "largest_move_of_a_host_atom_Å": 0.3, "the_cell's_moment_μB": 1, "moment_on_the_guest_μB": 0.74, "highest_filled_orbital": {"eV": -0.26, "percent_on_the_guest": 74}, "lowest_empty_orbital": {"eV": 0.29, "percent_on_the_guest": 72}}, "0": {"no_atom_moved_in_this_functional": true, "nearest_atoms_Å": {"P": [2.18, 2.18, 2.2, 2.2]}, "guest_off_its_site_Å": 0.03, "largest_move_of_a_host_atom_Å": 0.24, "the_cell's_moment_μB": 0, "highest_filled_orbital": {"eV": 0.09, "percent_on_the_guest": 72}, "lowest_empty_orbital": {"eV": 1.72, "percent_on_the_guest": 46}}}}, "HSE06": {"moments_and_shares": "Hirshfeld's and Voronoi's, in our DFT code", "nearest_atoms_of_the_replaced_atom_Å": {"P": [1.96, 1.96, 1.97, 1.97]}, "by_charge": {"+1": {"nearest_atoms_Å": {"P": [2.18, 2.19, 2.22, 2.23]}, "guest_off_its_site_Å": 0.12, "largest_move_of_a_host_atom_Å": 0.29, "the_cell's_moment_μB": 1, "moment_on_the_guest_μB": 0.69, "highest_filled_orbital": {"eV": -0.5, "percent_on_the_guest": 49}, "lowest_empty_orbital": {"eV": 0.95, "percent_on_the_guest": 51}}, "0": {"nearest_atoms_Å": {"P": [2.17, 2.17, 2.19, 2.19]}, "guest_off_its_site_Å": 0.03, "largest_move_of_a_host_atom_Å": 0.23, "the_cell's_moment_μB": 0, "highest_filled_orbital": {"eV": -0.08, "percent_on_the_guest": 50}, "lowest_empty_orbital": {"eV": 2.26, "percent_on_the_guest": 23}}}}, "DD-RSH-CAM": {"moments_and_shares": "Hirshfeld's and Voronoi's, in our DFT code", "nearest_atoms_of_the_replaced_atom_Å": {"P": [1.96, 1.96, 1.97, 1.97]}, "by_charge": {"+1": {"nearest_atoms_Å": {"P": [2.17, 2.18, 2.22, 2.22]}, "guest_off_its_site_Å": 0.12, "largest_move_of_a_host_atom_Å": 0.29, "the_cell's_moment_μB": 1, "moment_on_the_guest_μB": 0.7, "highest_filled_orbital": {"eV": -0.52, "percent_on_the_guest": 47}, "lowest_empty_orbital": {"eV": 1.0, "percent_on_the_guest": 50}}, "0": {"nearest_atoms_Å": {"P": [2.17, 2.17, 2.19, 2.19]}, "guest_off_its_site_Å": 0.03, "largest_move_of_a_host_atom_Å": 0.23, "the_cell's_moment_μB": 0, "highest_filled_orbital": {"eV": -0.15, "percent_on_the_guest": 49}, "lowest_empty_orbital": {"eV": 2.31, "percent_on_the_guest": 22}}}}}, "structure": {"host": {"relaxed_in": "r²SCAN", "relaxed_by": "our DFT code", "cell": {"a": 4.536}, "sites": [["B", "4a", 0, 0, 0], ["P", "4c", 0.25, 0.25, 0.25]], "starting_structure": "a measured one from the Crystallography Open Database"}, "defect_in_r²SCAN": {"supercell_vectors_Å": [[-6.804, 0.0, 6.804], [0.0, 6.804, 6.804], [-6.804, 6.804, 0.0]], "the_16_nearest_atoms_from_the_guest_by_charge_Å": {"+1": [["P", -1.31, -1.3, 1.18], ["P", 1.32, 1.3, 1.19], ["P", -1.23, 1.24, -1.38], ["P", 1.23, -1.24, -1.39], ["B", 0.02, -2.3, 2.2], ["B", -0.01, 2.3, 2.2], ["B", -2.31, 0.02, 2.21], ["B", 2.31, -0.02, 2.21], ["B", -2.29, 2.29, -0.1], ["B", 2.29, -2.29, -0.1], ["B", -2.3, -2.3, -0.14], ["B", 2.3, 2.3, -0.14], ["B", -2.28, -0.01, -2.4], ["B", 2.29, 0.01, -2.4], ["B", 0.01, 2.29, -2.41], ["B", -0.01, -2.29, -2.41]], "0": [["P", -1.27, -1.26, 1.24], ["P", 1.27, 1.27, 1.25], ["P", 1.26, -1.26, -1.29], ["P", -1.26, 1.26, -1.28], ["B", 0.01, -2.3, 2.27], ["B", -0.01, 2.3, 2.27], ["B", -2.3, 0.02, 2.27], ["B", 2.3, -0.01, 2.27], ["B", -2.29, -2.29, -0.04], ["B", 2.29, 2.29, -0.04], ["B", 2.3, -2.3, -0.04], ["B", -2.29, 0.0, -2.32], ["B", 2.29, 0.01, -2.32], ["B", -2.3, 2.31, -0.04], ["B", 0.0, -2.29, -2.32], ["B", 0.0, 2.29, -2.32]]}}}, "notes": {"on all the methods": ["Charges from +4 to −2 were calculated, in a supercell of 54 atoms whose images lie 9.6 Å apart. There, at one mean-value k-point, away from Γ, VASP relaxed 70 defect structures with PBEsol, and then, with r²SCAN, the best at each charge that the defect held. A relaxation stops, often at its first step in the second functional, once it is predicted to gain under 4 meV more in the first or 8 meV in the second (16 after its first step), and that gain is counted. One that runs out of steps may have up to 50 meV left. The size correction (after Kumagai and Oba) uses a static permittivity of 8.8. Of the structures in PBEsol, 32 began from random distortions, at charges of +2, +1, 0 and −1. Where PBEsol left other forms near the best there, the lowest few were relaxed in r²SCAN too. Last, four in PBEsol began from the best structure of a nearby charge. That stage found no clearly lower state that is counted.", "Only the nearest neighbours are listed, so longer bonds may be left out.", "Every value leaves out spin–orbit coupling, which in r²SCAN hardly changes the host's gap. It is strong in the 5d shell of Re, so any level or spin that involves that shell is less sure.", "The host was relaxed with its symmetry kept. On a coarser k-mesh that both codes took, VASP's gap with the supercell's PAW files differs from our DFT code's in HSE06 by −0.009 eV (−0.5%), and in DD-RSH-CAM by +0.012 eV (+0.6%).", "DD-RSH-CAM's share of exact exchange comes from the electronic permittivity in r²SCAN, and wasn't made self-consistent. Fitted to the screening in the random-phase approximation on r²SCAN's bands, its inverse range is 1.42 Å⁻¹.", "The search can still miss a lower structure. In 91 settled defects of a random sample, twelve further random starting structures at each charge that they held lowered the least energy at some Fermi level by over 0.1 eV in 11, in r²SCAN's first supercell. The median of those falls was 0.4 eV (17% of the gap), and the largest 1.9 eV. Counting unstable charges too, 27 of 424 states fell by over 0.1 eV. This record's values include no such further random structures.", "These energies rest on one k-point, even in the larger supercell. ", "To scale any error here, 0.1 eV is 5.1% of this crystal's gap in HSE06. The tests and other runs of ours that the methods' notes cite mostly used earlier builds of the programs."], "on r²SCAN": ["Aligned by the mean electrostatic potential, HSE06's valence-band top lies 0.38 eV below r²SCAN's, and its conduction-band bottom 0.14 eV above r²SCAN's, whose gap is 1.44 eV with the supercell's settings. Unless it is said below, a deep level stays put while those edges move, so its depth changes by that edge's shift.", "With r²SCAN, VASP also relaxed the states that are stable or nearly so in a larger supercell, of 128 atoms whose images lie 12.8 Å apart, and corrected them likewise. That changed their energies by −0.17 eV at +1, −0.34 eV at 0 and −0.33 eV at −1. Relaxations with four k-points were also run there, but one of them didn't finish, moved the far atoms too or let a carrier into a band, so these energies are the one k-point's. The results include those changes, while the structures are the first cell's. Any other charge takes the change of the nearest one that was repeated. Counting from the valence-band top, the first cell alone gave (+1/0) at 0.31 eV. A still larger cell might move (+1/0) and the formation energy by up to as much again, either way.", "No negative state was found to be stable in the gap (though the crossing (0/−1) lies only 0.17 eV inside the conduction band).", "At a charge of +1, with one unpaired electron and 75% of the atoms' spin on one Re, it has 4 P at 2.20 to 2.23 Å, where B had 4 P at 1.96 Å. At a charge of 0, it has 4 P at 2.19 Å, where B had 4 P at 1.96 Å.", "At a charge of −2 it or the atoms near it can rearrange, but the best such structure that was found misses being stable by 0.59 eV where it comes nearest: it has 4 P at 2.21 Å, where B had 4 P at 1.96 Å, and lies 0.5 Å off the site, and one P atom has moved 0.8 Å away from the defect's site.", "Where Re has a partly filled d or f shell, its levels are less sure, since r²SCAN misplaces such a shell.", "With the Fermi level at the valence-band top, the formation energy is 8.51 eV at a charge of +4. By these runs that charge is never stable, and in a larger cell the defect may not keep it.", "At a charge of +2, where it isn't stable, the last carriers may be the band's own, which only so small a cell holds near the defect. The level (+1/0) lies inside r²SCAN's own valence band, and would leave the gap if it moved with that edge to HSE06's.", "The chemical potentials rest on energies at 0 K in r²SCAN, by our DFT code, of the elements, the host and any competing phases, each relaxed within its symmetry and searched for lower magnetic states in small cells. Those phases were picked from lists of known and predicted crystals by earlier calculations and learned potentials' estimates, so one may have been missed. Unmeasured cells that seem to be only the host with a little of the guest weren't counted."], "on HSE06": ["Our DFT code then relaxed the perfect cell and six of the defect's structures in HSE06, on the same lattice. The perfect cell's atoms hardly moved. The valence-band top is the perfect cell's highest level, moved by HSE06's step from its k-point to the true top, and the gap of 2.0 eV is HSE06's by our DFT code.", "At each structure's end our DFT code searched for a lower electronic state, with the net spin free. The atoms were held in that search, so it can miss a state that is lower only once they have moved. For the states that count it found none more than 0.03 eV lower.", "With r²SCAN, VASP also relaxed the states that are stable or nearly so in a larger supercell, of 128 atoms whose images lie 12.8 Å apart, and corrected them likewise. That changed their energies by −0.17 eV at +1, −0.34 eV at 0 and −0.33 eV at −1. Relaxations with four k-points were also run there, but one of them didn't finish, moved the far atoms too or let a carrier into a band, so these energies are the one k-point's. HSE06 wasn't run in that cell, and its energies at those charges are given the same changes. A still larger cell might move a level by up to as much again, either way. Any other charge takes the change of the nearest one that was repeated.", "As the Fermi level rises through the gap, the defect's charge goes from +1 to 0. (+1/0) lies 0.03 eV above the valence-band top and 1.93 eV below the conduction-band bottom. No negative state was found to be stable in the gap (though the crossing (0/−1) lies only 0.09 eV inside the conduction band).", "Counting from the valence-band top, the study from r²SCAN's energies, in the same gap, has (+1/0) at 0.14 eV.", "At a charge of +1, with one unpaired electron and 68% of the atoms' spin on one Re, it has 4 P at 2.18 to 2.23 Å, where B had 4 P at 1.96 Å. At a charge of 0, it has 4 P at 2.18 Å, where B had 4 P at 1.96 Å.", "At a charge of −2 it can rearrange, but the best such structure that was found misses being stable by 0.39 eV where it comes nearest: it has 4 P at 2.21 Å, where B had 4 P at 1.96 Å, and lies 0.6 Å off the site, and one P atom has moved 0.8 Å away from the defect's site.", "The defect's own relaxation in HSE06 gained 0.02 eV at +4, 0.01 eV at +2, 0.00 eV at +1, 0.00 eV at 0, 0.00 eV at −1 and 0.01 eV at −2.", "Where Re has a partly filled d or f shell, its levels are less sure, since its starting structures and spins come from semilocal functionals, and a hybrid too can misplace such a shell.", "The level (+1/0) lies so near the valence-band top that the charge +1 may not be stable."], "on DD-RSH-CAM": ["Our DFT code then relaxed the perfect cell and six of the defect's structures in DD-RSH-CAM, on the same lattice. The perfect cell's atoms hardly moved. The valence-band top is the perfect cell's highest level, moved by DD-RSH-CAM's step from its k-point to the true top, and the gap of 2.0 eV is DD-RSH-CAM's by our DFT code. DD-RSH-CAM's share of exact exchange falls from 100% at short range to 11% at long range, which is the inverse of the crystal's electronic permittivity, and is half way between at 0.3 Å.", "At each structure's end our DFT code searched for a lower electronic state, with the net spin free. The atoms were held in that search, so it can miss a state that is lower only once they have moved. For the states that count it found none more than 0.03 eV lower.", "With r²SCAN, VASP also relaxed the states that are stable or nearly so in a larger supercell, of 128 atoms whose images lie 12.8 Å apart, and corrected them likewise. That changed their energies by −0.17 eV at +1, −0.34 eV at 0 and −0.33 eV at −1. Relaxations with four k-points were also run there, but one of them didn't finish, moved the far atoms too or let a carrier into a band, so these energies are the one k-point's. DD-RSH-CAM wasn't run in that cell, and its energies at those charges are given the same changes. A still larger cell might move a level by up to as much again, either way. Any other charge takes the change of the nearest one that was repeated.", "As the Fermi level rises through the gap, the defect's charge goes from +1 to 0. (+1/0) lies 0.04 eV above the valence-band top and 1.91 eV below the conduction-band bottom. No negative state was found to be stable in the gap (though the crossing (0/−1) lies only 0.11 eV inside the conduction band).", "Counting from the valence-band top, the study from r²SCAN's energies, in HSE06's gap of 2.0 eV, has (+1/0) at 0.14 eV. That puts (+1/0) 1.82 eV below HSE06's conduction-band bottom.", "At a charge of +1, with one unpaired electron and 68% of the atoms' spin on one Re, it has 4 P at 2.17 to 2.22 Å, where B had 4 P at 1.96 Å. At a charge of 0, it has 4 P at 2.18 Å, where B had 4 P at 1.96 Å.", "At a charge of −2 it can rearrange, but the best such structure that was found misses being stable by 0.39 eV where it comes nearest: it has 4 P at 2.21 Å, where B had 4 P at 1.96 Å, and lies 0.6 Å off the site, and one P atom has moved 0.8 Å away from the defect's site.", "The defect's own relaxation in DD-RSH-CAM gained 0.02 eV at +4, 0.01 eV at +2, 0.00 eV at +1, 0.01 eV at 0, 0.00 eV at −1 and 0.01 eV at −2.", "Where Re has a partly filled d or f shell, its levels are less sure, since its starting structures and spins come from semilocal functionals, and a hybrid too can misplace such a shell.", "The level (+1/0) lies so near the valence-band top that the charge +1 may not be stable."]}, "run_times": ["HSE06 single point, with a search for lower states, in our DFT code (54 atoms): 46 s on 8 vCPUs (AMD EPYC).", "HSE06 relaxation, with a search for lower states, in our DFT code, 7 runs (54 atoms): 23 to 295 s each on 8 vCPUs (AMD EPYC, Intel Xeon).", "HSE06 band edges of the host in our DFT code (2 atoms): 7 s on 16 vCPUs (AMD EPYC).", "DD-RSH-CAM single point, with a search for lower states, in our DFT code (54 atoms): 90 s on 8 vCPUs (AMD EPYC).", "DD-RSH-CAM relaxation, with a search for lower states, in our DFT code, 7 runs (54 atoms): 27 to 571 s each on 8 vCPUs (AMD EPYC, Intel Xeon).", "DD-RSH-CAM band edges of the host in our DFT code (2 atoms): 8 s on 16 vCPUs (AMD EPYC).", "HSE06 single point of a reference in our DFT code, 2 runs (2 to 12 atoms): 13 to 20 s each on 8 vCPUs (AMD EPYC).", "r²SCAN single point, with a search for lower states, in our DFT code, 3 runs (54 atoms): 25 to 46 s each on 8 vCPUs (AMD EPYC, Intel Xeon).", "r²SCAN single point of a reference in our DFT code, 2 runs (2 to 12 atoms): 8 to 13 s each on 8 vCPUs (Intel Xeon).", "G₀W₀ of the host in our DFT code (2 atoms): 7 s on 16 vCPUs (AMD EPYC).", "G₀W₀ of a doped supercell in our DFT code (54 atoms): 22 s on 16 vCPUs (Intel Xeon)."]}